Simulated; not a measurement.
{"formula": "SrLaMnTaO6", "space_group": "Pc", "property": "orbital make-up of the electronic states", "method": {"name": "r²SCAN+U (U = 1.7 eV on Mn), with Löwdin's projections of the states", "program": "our DFT code", "known_error": "In our tests on eleven compounds of Cr to Ni, VASP's U, which acts on other orbitals than our DFT code's, gave the d states 1 to 9 points more of the valence edge, in one made the lowest empty state another band's, and moved the d states' centre up by up to 0.4 eV and the anion's p down by up to 0.6 in the five where those were compared, while another choice of orbitals often changes a share by 10 to 60% of itself."}, "notes": ["Our DFT code projects the states on free atoms' orbitals, made orthogonal by Löwdin's method, and our own script averages over energy, so counts and shares are approximate.", "A shell's centre is the mean energy of the middle 80% of its filled states, over all its element's atoms, and its marks are the means around their 10% and 90% points. Its count includes its share of the bonds, so a formally empty shell has one too.", "What a shell has below the lowest energy that is counted, as in the 2s bands of N, O and F, is left out, so its count can be short.", "Energies are from the valence-band top, and states are counted down to −12 eV. A shell may have gaps between its marks, so its centre is a mean and needn't be a level. Weight in a distant band can pull a mark far out, and the centre too.", "The U lowers the filled states of the shell that it acts on and raises the empty ones, so these figures depend on its size.", "The shares of the highest filled and the lowest empty state are means over any states that are degenerate with them. Those within 0.3 eV can differ, since a flatter band nearby can outweigh that state.", "The rest of the states lies in shells that aren't named, such as most elements' outer s, or in no orbital, as between the atoms. Most metals' empty p shells aren't projected on, so their neighbours' counts and shares take in part of that weight.", "The empty d shell of Sr is projected on for the shares, and not for the counts.", "The d shells of Sr and La are wide enough to take in part of the neighbours' states, so their weight in the filled states can be too high.", "The f shell of La is empty in the free atom, so its count is mixed in from other states, and its weight in the filled states depends much on the projection.", "r²SCAN puts the empty f levels of La too low, so their share of the lowest empty states can be too high.", "These states are calculated without spin–orbit coupling, which would split Ta 5d.", "The remaining notes are on the crystal's structure and ground state.", "In our tests on oxides of divalent Mn or Ni, the gap in r²SCAN with a U was mostly too narrow, by up to 1.8 eV.", "r²SCAN+U can choose the wrong magnetic order, or give one to a crystal that really has none."], "values": {"filled_shells": {"La 5d": {"electrons_per_atom": 1.2, "centre_eV": -3.93, "lower_mark_eV": -5.5, "upper_mark_eV": -2.2}, "La 4f": {"electrons_per_atom": 0.2, "centre_eV": -2.94, "lower_mark_eV": -4.8, "upper_mark_eV": -1.7}, "Mn 3d": {"electrons_per_atom": 5.2, "centre_eV": -2.27, "lower_mark_eV": -4.8, "upper_mark_eV": -0.1}, "Ta 5d": {"electrons_per_atom": 2.3, "centre_eV": -4.8, "lower_mark_eV": -5.6, "upper_mark_eV": -3.2}, "O 2p": {"electrons_per_atom": 5.0, "centre_eV": -3.36, "lower_mark_eV": -5.3, "upper_mark_eV": -1.8}}, "shares_within_0.3_eV_of_the_valence_band_top_percent": {"Mn 3d": 53, "O 2p": 38, "Ta 5d": 3, "La 5d": 1, "the rest": 5}, "shares_within_0.3_eV_of_the_conduction_band_bottom_percent": {"Ta 5d": 46, "La 4f": 17, "O 2p": 13, "La 5d": 9, "Mn 3d": 8, "Sr 4d": 3, "the rest": 4}, "shares_of_the_highest_filled_state_percent": {"Mn 3d": 52, "O 2p": 40, "La 5d": 1, "Ta 5d": 1, "the rest": 5}, "shares_of_the_lowest_empty_state_percent": {"Ta 5d": 45, "La 4f": 17, "Mn 3d": 12, "O 2p": 12, "La 5d": 8, "Sr 4d": 2, "the rest": 5}}, "structure": {"cell": {"a": 5.681, "b": 5.791, "c": 9.863, "beta": 125.13}, "sites": [["Sr", "2a", 0, 0.2137, 0], ["La", "2a", 0.4795, 0.2973, 0.4973], ["Mn", "2a", 0.2414, 0.2455, 0.7498], ["Ta", "2a", 0.7424, 0.2467, 0.2502], ["O", "2a", 0.0751, 0.0564, 0.2978], ["O", "2a", 0.4303, 0.4508, 0.2131], ["O", "2a", 0.5089, 0.038, 0.7021], ["O", "2a", 0.5799, 0.2793, 0.0124], ["O", "2a", 0.8865, 0.2251, 0.4894], ["O", "2a", 0.9933, 0.48, 0.7975]], "relaxed_in": "r²SCAN+U (U = 1.7 eV on Mn)", "starting_structure": "a calculated one from the Materials Project"}, "ground_state": {"method": "r²SCAN+U", "program": "our DFT code", "energy_above_hull_meV_per_atom": 0, "magnetic_order": "antiferromagnetic"}, "run_times": {"this_property": ["Our DFT code, r²SCAN+U single point with density of states, 2 runs (40 atoms, 45 k-points, 360-point k-mesh for the density of states, spin-polarised): 14 to 15 min each on 16 vCPUs (AMD EPYC).", "Of these, the runs added for the analysis of the shells (methods run: r²SCAN+U) used 4.0 vCPU-hours.", "Of these, the runs added for the analysis of the band edges (methods run: r²SCAN+U) used 3.8 vCPU-hours.", "A calculation may also rest on runs that weren't added for it."]}}